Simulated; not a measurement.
{"formula": "C12H10CoN4O6V2", "space_group": "P-1", "property": "altermagnetism and spin splitting", "method": {"name": "r²SCAN+rVV10", "program": "dft", "known_error": "Its classing of a given order agreed with a second analysis for all 137 antiferromagnets in our tests, so it is as sure as the calculated order and structure."}, "notes": ["These values belong to the calculated collinear order, which may well not be the real one, and another order would have others.", "The remaining notes are on the crystal's structure and ground state.", "Without a U, the gap in r²SCAN+rVV10 of a compound with moments on an open d shell can be several times too narrow.", "r²SCAN+rVV10 can choose the wrong magnetic order, or give one to a crystal that really has none."], "caution": "The crystal's structure or ground state is in some doubt; see the notes after the results.", "values": {"is_altermagnet": false, "largest_spin_moment_within_a_sphere_μB": 2.46}, "structure": {"cell": {"a": 7.789, "b": 8.604, "c": 11.494, "alpha": 105.84, "beta": 95.76, "gamma": 101.51}, "sites": [["Co", "2i", 0.117, 0.3316, 0.4095], ["V", "2i", 0.2625, 0.7612, 0.472], ["V", "2i", 0.3471, 0.0278, 0.3123], ["C", "2i", 0.0472, 0.5475, 0.7964], ["C", "2i", 0.1517, 0.3419, 0.9486], ["C", "2i", 0.1854, 0.7951, 0.804], ["C", "2i", 0.2115, 0.2575, 0.0256], ["C", "2i", 0.2235, 0.5123, 0.9764], ["C", "2i", 0.2338, 0.2102, 0.6186], ["C", "2i", 0.2662, 0.7616, 0.9016], ["C", "2i", 0.3424, 0.3386, 0.1275], ["C", "2i", 0.3474, 0.597, 0.0818], ["C", "2i", 0.3525, 0.2441, 0.7224], ["C", "2i", 0.3947, 0.4586, 0.6496], ["C", "2i", 0.409, 0.5092, 0.1556], ["O", "2i", 0.0943, 0.7959, 0.5446], ["O", "2i", 0.2017, 0.147, 0.3152], ["O", "2i", 0.246, 0.5578, 0.4248], ["O", "2i", 0.2545, 0.8361, 0.3418], ["O", "2i", 0.4112, 0.9907, 0.1797], ["O", "2i", 0.4658, 0.8583, 0.5717], ["N", "2i", 0.0494, 0.6613, 0.7392], ["N", "2i", 0.1778, 0.6025, 0.8962], ["N", "2i", 0.2615, 0.3448, 0.5738], ["N", "2i", 0.4545, 0.4032, 0.7426], ["H", "2i", 0.0459, 0.5719, 0.2295], ["H", "2i", 0.0542, 0.2746, 0.8672], ["H", "2i", 0.1584, 0.1247, 0.0047], ["H", "2i", 0.1304, 0.0997, 0.5741], ["H", "2i", 0.2166, 0.9044, 0.7746], ["H", "2i", 0.3753, 0.8359, 0.9725], ["H", "2i", 0.3725, 0.1716, 0.783], ["H", "2i", 0.3908, 0.267, 0.1817], ["H", "2i", 0.3941, 0.7304, 0.1062], ["H", "2i", 0.4521, 0.5776, 0.6389]], "relaxed_in": "r²SCAN+rVV10", "starting_structure": "a measured one from the Crystallography Open Database"}, "ground_state": {"method": "r²SCAN+rVV10", "program": "dft", "energy_above_hull_meV_per_atom": 183, "magnetic_order": "antiferromagnetic"}, "notes_on_the_results": {"notes": ["In the calculated order, spins are opposed in all of the Co–Co pairs at 3.95 Å. The real crystal's pattern can be another.", "It isn't an altermagnet, since an inversion takes one spin's atoms to the other's, which makes the two spins' bands the same at every k-point. None of the orders that were searched is one.", "The remaining notes are on the crystal's structure and ground state.", "Its volume ends 5% smaller than in the measured structure from which it began."]}}